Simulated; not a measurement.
{"formula": "Mg2RuZn", "space_group": "Imm2", "property": "Mössbauer parameters", "of": {"nucleus": "99Ru"}, "method": {"name": "r²SCAN", "program": "dft", "known_error": "In our tests its isomer shifts missed 11 measured ones by 0.06 mm/s on average, of a range of 1.9."}, "notes": ["The parameters are for atoms at rest. Velocities are for the γ ray of 89.4 keV. The coupling is eQVzz, for the excited level's tabulated quadrupole moment Q of +231 mb (Stone, IAEA, INDC(NDS)-0833, 2021).", "The isomer shift is against Ru metal, from the density at the nucleus by a straight line that is fitted to the measured shifts of 11 sites. Four of those are complex ions, which we calculated in salts of our own choice. We haven't compared this nucleus's calculated couplings with measured ones."], "structure": {"cell": {"a": 3.452, "b": 4.191, "c": 8.669}, "sites": [["Mg", "2a", 0, 0, 0], ["Mg", "2b", 0, 0.5, 0.2316], ["Ru", "2a", 0, 0, 0.4805], ["Zn", "2b", 0, 0.5, 0.7555]], "relaxed_in": "r²SCAN", "starting_structure": "a calculated one from the Alexandria database"}, "values": {"sites": {"Ru": {"isomer_shift_mm_per_s": -0.49, "quadrupole_coupling_mm_per_s": 0.51, "Vzz_1e21_V_per_m2": 6.54, "asymmetry": 0.44, "Vzz_axis": "along b"}}}, "ground_state": {"method": "r²SCAN", "program": "dft", "energy_above_hull_meV_per_atom": 104, "magnetic_order": "none"}, "notes_on_the_results": {"notes": ["By Löwdin's projections, Ru's d orbitals hold 8.18 electrons, and dxy + dx²−y² − (dxz + dyz)/2 − dz² is −0.07, with z along the axis of Vzz. These counts move charge from anions to cations, so they compare only between sites with like neighbours, and to about 0.03 electron. A positive imbalance makes Vzz more positive, but uneven p orbitals, which aren't counted, often outweigh it."]}, "run_times": {"this_property": ["r²SCAN single point with electric field gradients, 2 runs (4 atoms): 13 s (6,400 k-points) and 31 s (16,384 k-points) on 16 vCPUs (AMD EPYC).", "r²SCAN single point (4 atoms, 3,456 k-points): 41 s on 4 vCPUs (AMD EPYC).", "Together these used 14 vCPU-minutes."]}}